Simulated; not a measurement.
{"conductor": "Au (fcc)", "boundary": "Σ19 (532)[-111] symmetric tilt boundary", "disorientation_deg": 46.8, "series": ["The resistance of grain boundaries in Au (fcc): symmetric tilt about [-111]", "The resistance of the Σ19 (532)[-111] symmetric tilt boundary in cubic conductors"], "method": "Landauer transmission at zero bias between two semi-infinite perfect crystals, from plane-wave PAW DFT in our DFT code, in r²SCAN, PBEsol, LAK (the meta-GGA of Lebeda, Aschebrock and Kümmel) and PBEsol+SOC (with spin–orbit coupling), all on one structure. The junction's potential comes from a slab of 146 atoms, with about 15 Å or more of each crystal, k-points that span 38 Å or more, a Gaussian smearing of 0.1 eV and no search for lower electronic states. Each crystal's potential comes from a bulk run of its own. The plane waves fade out smoothly around 420 eV in r²SCAN, 330 eV in PBEsol, 570 eV in LAK and 330 eV in PBEsol+SOC. The conductance per area, G, is averaged over the electrons' energies at 300 K, with the atoms at rest, and is summed over 1,013 inequivalent k-points in r²SCAN, which the program refined. With G₁ and G₂ the perfect crystals' ballistic conductances, the specific resistance is 1/G − (1/G₁ + 1/G₂)/2, a formula that takes the arriving electrons' directions to be randomised. 1 fΩ m² is 10⁻¹⁵ Ω m². In r²SCAN, PBEsol, LAK and PBEsol+SOC we left out the program's second self-consistent run, at 300 K and on refined k-points.", "structure_found_by": "The clean boundary is flat, ordered and at 0 K. 937 trials on interatomic potentials, ranked by the learned potential PET-MAD, proposed its forms. r²SCAN relaxed the best in a periodic bicrystal, whose boundaries are about 13 Å apart, and this is the lowest that ended soundly, or the simplest that ties with it. It was then set between two perfect crystals at r²SCAN's lattice, which were held at the offset of that bicrystal's grains, and r²SCAN relaxed the 19 Å between them again, in a slab with about 7 Å or more of each.", "tests": "On 15 ordered grain boundaries in 11 conductors, 25 Å of each crystal in the slab changed the resistance by at most 0.5%. Relaxing a region about 10 Å thicker around each of those boundaries changed its resistance by at most 2%. As a second code, SIESTA with TBtrans repeated 200 of our smaller ordered boundaries in PBEsol, on the same structures and by the same formula. Of those, 95 had a guest, and 183 were drawn at random. It gave no result on 2 more. Our DFT code's whole resistance differed from SIESTA's by a median 1.3%, and by at most 20%.", "lab_check": "This method missed its lab check. As a share of what measured polycrystals show for each boundary crossed, which is itself uncertain by up to twofold, the median resistance of clean coincidence boundaries was about 90% in Al, 20% in Cu and 20% in Ni. Against less certain measurements it was about 50% in Au and 80% in Mo. Aluminium's coherent twin resisted 9 times as much as in its one measurement, in each of two programs. Earlier studies by this method missed too, as real boundaries in bulk metals resisted more than the calculated ones.", "results": {"r²SCAN": {"specific_resistance_fOhm_m2": 0.245, "conductance_per_fOhm_m2": 0.7185, "perfect_crystal's_ballistic_conductance_per_fOhm_m2": 0.872, "percent_of_channels_reflected": 17.6, "program's_estimate_of_the_k_sum's_error_in_the_conductance_percent": 0.4}, "PBEsol": {"specific_resistance_fOhm_m2": 0.27, "conductance_per_fOhm_m2": 0.705, "perfect_crystal's_ballistic_conductance_per_fOhm_m2": 0.871, "percent_of_channels_reflected": 19.0, "program's_estimate_of_the_k_sum's_error_in_the_conductance_percent": 0.4}, "LAK": {"specific_resistance_fOhm_m2": 0.223, "conductance_per_fOhm_m2": 0.731, "perfect_crystal's_ballistic_conductance_per_fOhm_m2": 0.874, "percent_of_channels_reflected": 16.3, "program's_estimate_of_the_k_sum's_error_in_the_conductance_percent": 0.3}, "PBEsol+SOC": {"specific_resistance_fOhm_m2": 0.305, "conductance_per_fOhm_m2": 0.6874, "perfect_crystal's_ballistic_conductance_per_fOhm_m2": 0.87, "percent_of_channels_reflected": 21.0, "program's_estimate_of_the_k_sum's_error_in_the_conductance_percent": 0.5}}, "range_across_methods_as_percent_of_their_mean": 31.3, "resistivity_that_one_such_boundary_across_a_line_every_10_nm_would_add_uOhm_cm": {"r²SCAN": 2.45, "PBEsol": 2.7, "LAK": 2.23, "PBEsol+SOC": 3.05}, "copper_calculated_likewise": {"boundary": "Σ19 (532)[-111] symmetric tilt boundary", "specific_resistance_fOhm_m2": {"r²SCAN": 0.162, "PBEsol": 0.161, "LAK": 0.167}, "this_boundary's_over_that": {"r²SCAN": 1.5, "PBEsol": 1.7, "LAK": 1.3}}, "the_boundary": {"about": "In r²SCAN, for the clean boundary in the periodic bicrystal. A bond joins atoms within 3.52 Å. An atom is disturbed if its neighbours lie, as a root mean square, over a tenth of the shortest bond from their places in either grain.", "lattice_constants_A": [4.124, 4.124, 4.124], "energy_J_m2": 0.369, "excess_volume_A3_per_A2": 0.3, "repeat's_area_A2": 52.4, "the_boundary's_plane_is": "a glide plane", "disturbed_atoms_per_nm2": 30.5, "net_bonds_missing_per_nm2": 22.9, "shortest_distances_A": {"bicrystal": {"Au–Au": 2.72}, "bulk": {"Au–Au": 2.92}}}, "its_electrons": {"method": "r²SCAN", "percent_reflected_at_0.15_eV_below_the_Fermi_level_at_it_and_0.15_eV_above": [17, 18, 18], "least_and_most_Bader_charge_e": {"between_the_crystals": {"Au": [-0.03, 0.01]}, "in_the_lower_crystal": {"Au": 0.0}}}, "structure": {"repeat_in_the_plane_A": [[7.1438, 0.0, 0.0], [-2.3813, 7.3396, 0.0]], "lower_crystal": {"fills_the_heights_below_A": 3.494, "vectors_A": [[7.1438, 0.0, 0.0], [-2.3813, 7.3396, 0.0], [0.0, -2.8972, 0.3345]], "atoms_A": [["Au", 4.167, 5.118, 6.338]]}, "atoms_between_A": [["Au", 4.169, 6.277, 3.658], ["Au", 4.169, 3.377, 3.998], ["Au", 4.169, 0.484, 4.331], ["Au", 1.79, 4.933, 4.655], ["Au", 1.787, 2.028, 4.986], ["Au", -0.59, 6.465, 5.334], ["Au", -0.598, 3.572, 5.668], ["Au", 6.544, 0.675, 6.003], ["Au", 4.175, 5.126, 6.335], ["Au", 4.165, 2.217, 6.68], ["Au", 1.785, 6.662, 7.017], ["Au", 1.786, 3.775, 7.306], ["Au", 1.773, 0.863, 7.647], ["Au", -0.585, 5.292, 8.025], ["Au", -0.62, 2.423, 8.352], ["Au", 4.153, 6.856, 8.697], ["Au", 4.191, 4.011, 8.995], ["Au", 4.146, 1.044, 9.354], ["Au", 1.796, 5.478, 9.704], ["Au", 1.763, 2.646, 9.92], ["Au", -0.611, 6.986, 10.317], ["Au", -0.54, 4.189, 10.874], ["Au", 6.564, 1.271, 11.014], ["Au", 4.24, 5.806, 11.523], ["Au", 4.212, 2.865, 11.556], ["Au", 1.71, 7.082, 12.027], ["Au", 1.917, 4.335, 12.425], ["Au", 1.929, 1.467, 12.428], ["Au", 5.501, 1.467, 13.592], ["Au", 5.489, 4.335, 13.596], ["Au", -1.862, 7.082, 13.993], ["Au", 0.64, 2.865, 14.464], ["Au", 0.668, 5.806, 14.498], ["Au", 2.992, 1.271, 15.006], ["Au", 3.032, 4.189, 15.146], ["Au", 2.961, 6.986, 15.704], ["Au", 5.335, 2.646, 16.1], ["Au", -1.776, 5.478, 16.317], ["Au", 0.574, 1.044, 16.667], ["Au", 0.619, 4.011, 17.025], ["Au", 0.581, 6.856, 17.324], ["Au", 2.952, 2.423, 17.669], ["Au", 2.987, 5.292, 17.995], ["Au", 5.345, 0.863, 18.373], ["Au", 5.358, 3.775, 18.714], ["Au", -1.787, 6.662, 19.004], ["Au", 0.593, 2.217, 19.341], ["Au", 0.603, 5.126, 19.686], ["Au", 2.972, 0.675, 20.018], ["Au", 2.974, 3.572, 20.352], ["Au", 2.982, 6.465, 20.686], ["Au", 5.359, 2.028, 21.034], ["Au", 5.362, 4.933, 21.365], ["Au", 0.597, 0.484, 21.69], ["Au", 0.597, 3.377, 22.022], ["Au", 0.597, 6.277, 22.362]], "upper_crystal": {"fills_the_heights_above_A": 22.526, "vectors_A": [[-7.1438, 0.0, 0.0], [2.3813, -7.3396, 0.0], [0.0, 2.8972, 0.3345]], "atoms_A": [["Au", 0.595, 2.221, 19.348]]}}, "run_times": ["r²SCAN relaxation between two leads, in our DFT code (98 atoms): 188 s on 32 vCPUs (Intel Xeon).", "r²SCAN transmission in our DFT code (146 atoms): 186 s on one H100.", "PBEsol transmission in our DFT code (146 atoms): 165 s on one H100.", "LAK transmission in our DFT code (146 atoms): 271 s on one H100.", "PBEsol+SOC transmission in our DFT code (146 atoms): 711 s on one H100."]}